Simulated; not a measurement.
{"formula": "TaW2Mo", "space_group": "F-43m", "property": "relaxed structure and formation energy", "method": {"name": "r²SCAN", "program": "dft", "known_error": "On alloys and other crystals with few anions or none in our tests, it missed measured formation enthalpies by 0.05 eV per atom and volumes by 1.5% on average. Its competing phases and elements may have used any of our builds. Put on one zero, their energies agreed within 0.13 meV per atom in nine of ten, but about one magnetic run in fifty ended in another state."}, "notes": ["A learned potential took the relaxation's first steps, and DFT finished it. No distortion of lower symmetry was looked for, except any that an order of spins or orbitals brings, so the crystal may be unstable against one.", "The values with spin–orbit coupling rest on a further run, with no atom moved. All the others leave it out.", "The hull is built from a list of measured and predicted phases of these elements, in the same method. Most of those were relaxed by a learned potential and then loosely by DFT, which in a few left the potential's cell as it was.", "In our tests the cohesive energies of 22 transition metals missed by 0.4 eV per atom on average, and a compound carries its elements' errors in proportion.", "The states at the Fermi level are averaged over about 0.1 eV.", "A label such as W1 counts that element's sites, in the structure's order.", "The formation energy is relative to bcc Ta, bcc W and bcc Mo."], "structure": {"cell": {"a": 6.381}, "sites": [["Ta", "4a", 0, 0, 0], ["W", "4b", 0.5, 0.5, 0.5], ["W", "4c", 0.25, 0.25, 0.25], ["Mo", "4d", 0.75, 0.75, 0.75]], "relaxed_in": "r²SCAN", "before_relaxation": {"source": "a calculated one from the Open Quantum Materials Database", "space_group": "F-43m", "cell": {"a": 6.408}, "sites": [["Ta", "4a", 0, 0, 0], ["W", "4b", 0.5, 0.5, 0.5], ["W", "4c", 0.25, 0.25, 0.25], ["Mo", "4d", 0.75, 0.75, 0.75]]}}, "values": {"formation_energy_eV_per_atom": -0.115, "energy_above_hull_meV_per_atom": 11, "cohesive_energy_eV_per_atom": 7.5, "band_gap_eV": 0.0, "states_at_fermi_level_per_eV_per_atom": 0.44, "unenhanced_sommerfeld_coefficient_mJ_per_K2_per_mol_of_atoms": 1.03, "density_g_per_cm3": 16.48, "volume_Å3_per_atom": 16.24, "magnetic_order": "none", "formation_energy_with_spin_orbit_eV_per_atom": -0.112, "band_gap_with_spin_orbit_eV": 0.0, "states_at_fermi_level_with_spin_orbit_per_eV_per_atom": 0.45, "dimensions_of_bonding": 3, "is_polar": false, "nearest_neighbours_Å": {"Ta–Mo": 2.76, "Ta–W": 2.76, "W–W": 2.76}, "neighbours": {"Ta": "10 W (4 at 2.76 and 6 at 3.19 Å) and 4 Mo at 2.76 Å", "W1": "4 W at 2.76 Å, 4 Mo at 2.76 Å and 6 Ta at 3.19 Å", "W2": "4 Ta at 2.76 Å, 4 W at 2.76 Å and 6 Mo at 3.19 Å", "Mo": "4 Ta at 2.76 Å and 10 W (4 at 2.76 and 6 at 3.19 Å)"}, "lowest_mixture_of_other_formulas": [{"formula": "TaW5", "space_group": "Cmmm", "share_of_atoms": 0.387, "formation_energy_eV_per_atom": -0.076, "structure_is_from": "Alexandria"}, {"formula": "Ta3W2Mo3", "space_group": "Immm", "share_of_atoms": 0.323, "formation_energy_eV_per_atom": -0.181, "structure_is_by_analogy": true}, {"formula": "Ta2W3Mo4", "space_group": "P-3m1", "share_of_atoms": 0.29, "formation_energy_eV_per_atom": -0.131, "structure_is_from": "Alexandria"}], "energy_above_that_mixture_meV_per_atom": 11}, "notes_on_the_results": {"notes": ["Another structure of this formula, one from Alexandria in space group Immm, lies 5 meV per atom below the crystal. That structure has a formation energy of −0.120 eV per atom and 16.2 Å³ per atom, and is listed with 4 atoms in its primitive cell. On its own mesh of k-points, that structure's gap is zero in r²SCAN.", "No lower state came from starting with parallel or opposed spins."]}, "run_times": {"relaxation_and_ground_state": ["The learned potential PET-MAD, first guess at the structure, which DFT may not use (4 atoms): 8 s on 4 vCPUs (AMD EPYC).", "r²SCAN single point, 7 runs: from 4 s (4 atoms, 5×5×5 k-mesh, spin-polarised) to 17 s (8 atoms, 256 k-points, spin-polarised, light settings) on 4 vCPUs (Intel Xeon), summing to 58 s.", "r²SCAN relaxation, 2 runs (4 atoms, 5 steps): 6 s (8×8×8 k-mesh) and 14 s (15×15×15 k-mesh) on 4 vCPUs (Intel Xeon).", "r²SCAN single point with band energies (4 atoms, 9×9×9 k-mesh, bands at 132 k-points): 8 s on 4 vCPUs (Intel Xeon).", "r²SCAN single point with density of states (4 atoms, 13×13×13 k-mesh): 9 s on 4 vCPUs (Intel Xeon).", "r²SCAN+SOC single point with density of states (4 atoms, 13×13×13 k-mesh): 11 s on 16 vCPUs (Intel Xeon).", "Together these used 9.8 vCPU-minutes."]}}